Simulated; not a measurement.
{"formula": "P", "space_group": "P-3m1", "property": "spin–orbit splittings at the band edges", "method": {"name": "r²SCAN with spin–orbit coupling", "program": "dft", "known_error": "In our tests on 11 semiconductors with no atom heavier than tellurium, r²SCAN's split-off energies were typically 5% under the measured ones (in Carrier and Wei, arXiv:cond-mat/0403409), while its gaps are usually too narrow, and its spin splittings have had only one test against measurement (Sakano et al., arXiv:1205.3005)."}, "notes": ["The bands, and so the gap, were made self-consistent with spin–orbit coupling, with no atom moved.", "The crystal has an inversion, which with time reversal keeps every level twofold, so no band's spins are split.", "Coordinates of k are in the reciprocal axes of the conventional cell."], "caution": "The crystal's structure or ground state is in some doubt; see the notes after the results.", "values": {"r²SCAN_gap_without_the_coupling_eV": 0.35, "r²SCAN_gap_with_the_coupling_eV": 0.35, "valence_top_at": "A", "conduction_bottom_at": "near k = (0, 0.37, 0.1)", "valence_spin_splitting_meV": 0, "valence_spin_splitting_coefficient_α_eV_Å": 0, "conduction_spin_splitting_meV": 0, "conduction_spin_splitting_coefficient_α_eV_Å": 0}, "measured": ["Measured on P (black phosphorus (orthorhombic, layered), Cmce): band gap 0.26 eV (77 K, scanning tunnelling spectroscopy).", "Measured on P (A17, Cmce): band gap 0.3 eV.", "Measured on P (black phosphorus (orthorhombic), Cmce): band gap 0.33 eV (4.4 K, scanning tunneling spectroscopy)."], "structure": {"cell": {"a": 3.27, "c": 4.658}, "sites": [["P", "2d", "1/3", "2/3", 0.1317]], "relaxed_in": "r²SCAN+rVV10", "starting_structure": "a calculated one from the Alexandria database"}, "ground_state": {"method": "r²SCAN+rVV10", "program": "dft", "energy_above_hull_meV_per_atom": 53, "magnetic_order": "none"}, "notes_on_the_results": {"notes": ["Without the coupling, neither edge is a threefold level that lies clear of the other bands, so no split-off energy is given.", "The remaining notes are on the crystal's structure and ground state.", "The crystal lies 53 meV per atom above another structure of this formula, in space group P2/c.", "In r²SCAN+rVV10, a gap as narrow as this crystal's is often half the real one, or less."]}, "run_times": {"this_property": ["r²SCAN single point, 2 runs (2 atoms): 5 s (240 k-points) and 6 s (972 k-points) on 4 vCPUs (AMD EPYC).", "r²SCAN single point with band energies, 2 runs (2 atoms, 700 k-points): 5 s (bands at 34 k-points) and 6 s (bands at 327 k-points) on 4 vCPUs (AMD EPYC).", "r²SCAN+SOC single point with band energies (2 atoms, 384 k-points, with a search for the band edges over many further k-points): 9 s on 4 vCPUs (AMD EPYC).", "Together these used 2.1 vCPU-minutes."]}}